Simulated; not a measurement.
{"series": "H that leaves one passivated site, to end on a nearby anion (at H93, a dangling bond on Si, backed by two N and one O) in a stack of SiO₂ on Si₃N₄, by the charge", "what_changes": "the charge", "about": "These values are gathered from the members' own records, and the series may have further members that aren't given here. A pair of members is compared in the methods that have both. The methods disagree on it if two put it in opposite orders, each by more than any stated margin, and it's otherwise too close to tell if one is within that margin. Signs are counted likewise. A percentage is null where the mean size is within the margin. Agreement between methods doesn't show that they're right.", "quantities": [{"quantity": "the barrier from the start, in eV", "methods_and_checks": [{"for": ["no added charge"], "about": "Plane-wave PAW DFT, with waves that fade out about a cutoff of 510 eV and end at 561, the one k-point (¼, ¼, ¼) and 0.01 eV of Gaussian smearing. A learned potential proposed each route, and r²SCAN and HSE06 each relaxed its ends and its elastic band, unless a member's note says otherwise. The other hybrids are single points on HSE06's path, and the other functionals on r²SCAN's. Each member has its own lowest route, so the partner atoms can differ, as well as what the series changes. A route has a start and an end. Each is this route's own local minimum, with the reactants or the products side by side, and their lowest form can lie well under it. Against 10 measured activation energies of H₂'s reaction with dangling bonds and of the H's loss, with zero-point terms, HSE06 was 0.35 eV off on average (16% of their size). That missed our marks, but beat predicting no change between like cases. The others' mean misses were: HISS 0.36 eV (17%), r²SCAN 0.39 eV (18%). At the Si and Ge of a channel, its barriers counted from H₂ in the gas were on average 0.33 eV too low (21%), and its energies to free an H atom 0.48 eV too high (18%). Some of the measured barriers count from H₂ dissolved in the oxide, which could move that first error by 0.1 eV (6%) either way. Those are all in Si, SiGe, SiC or SiO₂, and no other material's, passivant's or step's energy was checked."}, {"for": ["+1"], "about": "Plane-wave PAW DFT, with waves that fade out about a cutoff of 510 eV and end at 561, the one k-point (¼, ¼, ¼) and 0.01 eV of Gaussian smearing. A learned potential proposed each route, and r²SCAN and HSE06 each relaxed its ends and its elastic band, unless a member's note says otherwise. The other hybrids are single points on HSE06's path, and the other functionals on r²SCAN's. Each member has its own lowest route, so the partner atoms can differ, as well as what the series changes. A route has a start and an end. Each is this route's own local minimum, with the reactants or the products side by side, and their lowest form can lie well under it. Against 10 measured activation energies of H₂'s reaction with dangling bonds and of the H's loss, with zero-point terms, HSE06 was 0.35 eV off on average (16% of their size). That missed our marks, but beat predicting no change between like cases. The others' mean misses were: HISS 0.36 eV (17%), r²SCAN 0.39 eV (18%). At the Si and Ge of a channel, its barriers counted from H₂ in the gas were on average 0.33 eV too low (21%), and its energies to free an H atom 0.48 eV too high (18%). Some of the measured barriers count from H₂ dissolved in the oxide, which could move that first error by 0.1 eV (6%) either way. Those are all in Si, SiGe, SiC or SiO₂, and no other material's, passivant's or step's energy was checked. For SiO₂ on Si₃N₄, the HSE06 barrier for holes from amorphous Si₃N₄ into amorphous SiO₂, as a mean over its interfaces, is 0.28 eV (11%) under one laboratory's measurement. At the nitride's K centre (a dangling bond on Si with three N behind it), HSE06 had the neutral's spin on that Si, as measured, at 6 of 6 sites, and the measured negative U at 2 of 6 sites (with no value at 1). The mean of its two levels was 1.22 eV too low (27% of the gap). This is no independent check. "}], "members": [{"member": "no added charge", "note": "It breaks N3–Si92 and Si92–H265. It forms N3–H265. In HSE06 the path passes a well of at least 0.25 eV, so it is more than one step, and only one of its tops was climbed. In r²SCAN the path passes a well of at least 0.31 eV, so it is more than one step, and only one of its tops was climbed.", "HSE06": 2.46, "HISS": 2.77, "r²SCAN": 2.34, "RPBE": 2.04}, {"member": "+1", "note": "It breaks Si92–H265. It forms N3–H265. In r²SCAN another route's start, with the reactants placed otherwise, lies 0.13 eV under this one's, so the barrier from there is that much higher.", "HSE06": 1.67, "HISS": 1.8, "r²SCAN": 1.74}], "agreement": {"margin": 0.05, "all methods": {"on_each_member's_sign": {"agree": 2, "disagree": 0}, "on_each_pair's_order": {"agree": 1, "disagree": 0}}, "HISS against HSE06": {"on_each_member's_sign": {"agree": 2, "disagree": 0}, "on_each_pair's_order": {"agree": 1, "disagree": 0}, "mean_difference": 0.22, "mean_absolute_difference_as_percent_of_the_mean_size": 10.7, "mean_absolute_difference_in_changes_between_members_as_percent_of_their_mean_size": 22.8}, "r²SCAN against HSE06": {"on_each_member's_sign": {"agree": 2, "disagree": 0}, "on_each_pair's_order": {"agree": 1, "disagree": 0}, "mean_difference": -0.025, "mean_absolute_difference_as_percent_of_the_mean_size": 4.6, "mean_absolute_difference_in_changes_between_members_as_percent_of_their_mean_size": 24.1}}}, {"quantity": "the reverse barrier, in eV", "methods_and_checks": [{"for": ["no added charge"], "about": "Plane-wave PAW DFT, with waves that fade out about a cutoff of 510 eV and end at 561, the one k-point (¼, ¼, ¼) and 0.01 eV of Gaussian smearing. A learned potential proposed each route, and r²SCAN and HSE06 each relaxed its ends and its elastic band, unless a member's note says otherwise. The other hybrids are single points on HSE06's path, and the other functionals on r²SCAN's. Each member has its own lowest route, so the partner atoms can differ, as well as what the series changes. A route has a start and an end. Each is this route's own local minimum, with the reactants or the products side by side, and their lowest form can lie well under it. Against 10 measured activation energies of H₂'s reaction with dangling bonds and of the H's loss, with zero-point terms, HSE06 was 0.35 eV off on average (16% of their size). That missed our marks, but beat predicting no change between like cases. The others' mean misses were: HISS 0.36 eV (17%), r²SCAN 0.39 eV (18%). At the Si and Ge of a channel, its barriers counted from H₂ in the gas were on average 0.33 eV too low (21%), and its energies to free an H atom 0.48 eV too high (18%). Some of the measured barriers count from H₂ dissolved in the oxide, which could move that first error by 0.1 eV (6%) either way. Those are all in Si, SiGe, SiC or SiO₂, and no other material's, passivant's or step's energy was checked."}, {"for": ["+1"], "about": "Plane-wave PAW DFT, with waves that fade out about a cutoff of 510 eV and end at 561, the one k-point (¼, ¼, ¼) and 0.01 eV of Gaussian smearing. A learned potential proposed each route, and r²SCAN and HSE06 each relaxed its ends and its elastic band, unless a member's note says otherwise. The other hybrids are single points on HSE06's path, and the other functionals on r²SCAN's. Each member has its own lowest route, so the partner atoms can differ, as well as what the series changes. A route has a start and an end. Each is this route's own local minimum, with the reactants or the products side by side, and their lowest form can lie well under it. Against 10 measured activation energies of H₂'s reaction with dangling bonds and of the H's loss, with zero-point terms, HSE06 was 0.35 eV off on average (16% of their size). That missed our marks, but beat predicting no change between like cases. The others' mean misses were: HISS 0.36 eV (17%), r²SCAN 0.39 eV (18%). At the Si and Ge of a channel, its barriers counted from H₂ in the gas were on average 0.33 eV too low (21%), and its energies to free an H atom 0.48 eV too high (18%). Some of the measured barriers count from H₂ dissolved in the oxide, which could move that first error by 0.1 eV (6%) either way. Those are all in Si, SiGe, SiC or SiO₂, and no other material's, passivant's or step's energy was checked. For SiO₂ on Si₃N₄, the HSE06 barrier for holes from amorphous Si₃N₄ into amorphous SiO₂, as a mean over its interfaces, is 0.28 eV (11%) under one laboratory's measurement. At the nitride's K centre (a dangling bond on Si with three N behind it), HSE06 had the neutral's spin on that Si, as measured, at 6 of 6 sites, and the measured negative U at 2 of 6 sites (with no value at 1). The mean of its two levels was 1.22 eV too low (27% of the gap). This is no independent check. "}], "members": [{"member": "no added charge", "note": "It breaks N3–Si92 and Si92–H265. It forms N3–H265. In HSE06 the path passes a well of at least 0.25 eV, so it is more than one step, and only one of its tops was climbed. In r²SCAN the path passes a well of at least 0.31 eV, so it is more than one step, and only one of its tops was climbed.", "HSE06": 1.81, "HISS": 1.96, "r²SCAN": 1.68, "RPBE": 1.67}, {"member": "+1", "note": "It breaks Si92–H265. It forms N3–H265. In r²SCAN another route's start, with the reactants placed otherwise, lies 0.13 eV under this one's, so the barrier from there is that much higher.", "HSE06": 2.43, "HISS": 2.58, "r²SCAN": 2.38}], "agreement": {"margin": 0.05, "all methods": {"on_each_member's_sign": {"agree": 2, "disagree": 0}, "on_each_pair's_order": {"agree": 1, "disagree": 0}}, "HISS against HSE06": {"on_each_member's_sign": {"agree": 2, "disagree": 0}, "on_each_pair's_order": {"agree": 1, "disagree": 0}, "mean_difference": 0.15, "mean_absolute_difference_as_percent_of_the_mean_size": 7.1, "mean_absolute_difference_in_changes_between_members_as_percent_of_their_mean_size": 0.0}, "r²SCAN against HSE06": {"on_each_member's_sign": {"agree": 2, "disagree": 0}, "on_each_pair's_order": {"agree": 1, "disagree": 0}, "mean_difference": -0.09, "mean_absolute_difference_as_percent_of_the_mean_size": 4.2, "mean_absolute_difference_in_changes_between_members_as_percent_of_their_mean_size": 12.9}}}, {"quantity": "the reaction energy, in eV", "methods_and_checks": [{"for": ["no added charge"], "about": "Plane-wave PAW DFT, with waves that fade out about a cutoff of 510 eV and end at 561, the one k-point (¼, ¼, ¼) and 0.01 eV of Gaussian smearing. A learned potential proposed each route, and r²SCAN and HSE06 each relaxed its ends and its elastic band, unless a member's note says otherwise. The other hybrids are single points on HSE06's path, and the other functionals on r²SCAN's. Each member has its own lowest route, so the partner atoms can differ, as well as what the series changes. A route has a start and an end. Each is this route's own local minimum, with the reactants or the products side by side, and their lowest form can lie well under it. Against 10 measured activation energies of H₂'s reaction with dangling bonds and of the H's loss, with zero-point terms, HSE06 was 0.35 eV off on average (16% of their size). That missed our marks, but beat predicting no change between like cases. The others' mean misses were: HISS 0.36 eV (17%), r²SCAN 0.39 eV (18%). At the Si and Ge of a channel, its barriers counted from H₂ in the gas were on average 0.33 eV too low (21%), and its energies to free an H atom 0.48 eV too high (18%). Some of the measured barriers count from H₂ dissolved in the oxide, which could move that first error by 0.1 eV (6%) either way. Those are all in Si, SiGe, SiC or SiO₂, and no other material's, passivant's or step's energy was checked."}, {"for": ["+1"], "about": "Plane-wave PAW DFT, with waves that fade out about a cutoff of 510 eV and end at 561, the one k-point (¼, ¼, ¼) and 0.01 eV of Gaussian smearing. A learned potential proposed each route, and r²SCAN and HSE06 each relaxed its ends and its elastic band, unless a member's note says otherwise. The other hybrids are single points on HSE06's path, and the other functionals on r²SCAN's. Each member has its own lowest route, so the partner atoms can differ, as well as what the series changes. A route has a start and an end. Each is this route's own local minimum, with the reactants or the products side by side, and their lowest form can lie well under it. Against 10 measured activation energies of H₂'s reaction with dangling bonds and of the H's loss, with zero-point terms, HSE06 was 0.35 eV off on average (16% of their size). That missed our marks, but beat predicting no change between like cases. The others' mean misses were: HISS 0.36 eV (17%), r²SCAN 0.39 eV (18%). At the Si and Ge of a channel, its barriers counted from H₂ in the gas were on average 0.33 eV too low (21%), and its energies to free an H atom 0.48 eV too high (18%). Some of the measured barriers count from H₂ dissolved in the oxide, which could move that first error by 0.1 eV (6%) either way. Those are all in Si, SiGe, SiC or SiO₂, and no other material's, passivant's or step's energy was checked. For SiO₂ on Si₃N₄, the HSE06 barrier for holes from amorphous Si₃N₄ into amorphous SiO₂, as a mean over its interfaces, is 0.28 eV (11%) under one laboratory's measurement. At the nitride's K centre (a dangling bond on Si with three N behind it), HSE06 had the neutral's spin on that Si, as measured, at 6 of 6 sites, and the measured negative U at 2 of 6 sites (with no value at 1). The mean of its two levels was 1.22 eV too low (27% of the gap). This is no independent check. "}], "members": [{"member": "no added charge", "note": "It breaks N3–Si92 and Si92–H265. It forms N3–H265. In HSE06 the path passes a well of at least 0.25 eV, so it is more than one step, and only one of its tops was climbed. In r²SCAN the path passes a well of at least 0.31 eV, so it is more than one step, and only one of its tops was climbed.", "HSE06": 0.66, "HISS": 0.81, "r²SCAN": 0.67, "RPBE": 0.37}, {"member": "+1", "note": "It breaks Si92–H265. It forms N3–H265. In r²SCAN another route's start, with the reactants placed otherwise, lies 0.13 eV under this one's, so the barrier from there is that much higher.", "HSE06": -0.76, "HISS": -0.79, "r²SCAN": -0.64}], "agreement": {"margin": 0.05, "all methods": {"on_each_member's_sign": {"agree": 2, "disagree": 0}, "on_each_pair's_order": {"agree": 1, "disagree": 0}}, "HISS against HSE06": {"on_each_member's_sign": {"agree": 2, "disagree": 0}, "on_each_pair's_order": {"agree": 1, "disagree": 0}, "mean_difference": 0.06, "mean_absolute_difference_as_percent_of_the_mean_size": 12.7, "mean_absolute_difference_in_changes_between_members_as_percent_of_their_mean_size": 12.7}, "r²SCAN against HSE06": {"on_each_member's_sign": {"agree": 2, "disagree": 0}, "on_each_pair's_order": {"agree": 1, "disagree": 0}, "mean_difference": 0.065, "mean_absolute_difference_as_percent_of_the_mean_size": 9.2, "mean_absolute_difference_in_changes_between_members_as_percent_of_their_mean_size": 7.7}}}, {"quantity": "the top's height over the separated reactants, with the site neutral, any molecule in the gas and any carrier at the band edge of amorphous Si₃N₄, in eV", "methods_and_checks": [{"for": ["no added charge"], "about": "Plane-wave PAW DFT, with waves that fade out about a cutoff of 510 eV and end at 561, the one k-point (¼, ¼, ¼) and 0.01 eV of Gaussian smearing. A learned potential proposed each route, and r²SCAN and HSE06 each relaxed its ends and its elastic band, unless a member's note says otherwise. The other hybrids are single points on HSE06's path, and the other functionals on r²SCAN's. Each member has its own lowest route, so the partner atoms can differ, as well as what the series changes. A route has a start and an end. Each is this route's own local minimum, with the reactants or the products side by side, and their lowest form can lie well under it. Against 10 measured activation energies of H₂'s reaction with dangling bonds and of the H's loss, with zero-point terms, HSE06 was 0.35 eV off on average (16% of their size). That missed our marks, but beat predicting no change between like cases. The others' mean misses were: HISS 0.36 eV (17%), r²SCAN 0.39 eV (18%). At the Si and Ge of a channel, its barriers counted from H₂ in the gas were on average 0.33 eV too low (21%), and its energies to free an H atom 0.48 eV too high (18%). Some of the measured barriers count from H₂ dissolved in the oxide, which could move that first error by 0.1 eV (6%) either way. Those are all in Si, SiGe, SiC or SiO₂, and no other material's, passivant's or step's energy was checked."}, {"for": ["+1"], "about": "Plane-wave PAW DFT, with waves that fade out about a cutoff of 510 eV and end at 561, the one k-point (¼, ¼, ¼) and 0.01 eV of Gaussian smearing. A learned potential proposed each route, and r²SCAN and HSE06 each relaxed its ends and its elastic band, unless a member's note says otherwise. The other hybrids are single points on HSE06's path, and the other functionals on r²SCAN's. Each member has its own lowest route, so the partner atoms can differ, as well as what the series changes. A route has a start and an end. Each is this route's own local minimum, with the reactants or the products side by side, and their lowest form can lie well under it. Against 10 measured activation energies of H₂'s reaction with dangling bonds and of the H's loss, with zero-point terms, HSE06 was 0.35 eV off on average (16% of their size). That missed our marks, but beat predicting no change between like cases. The others' mean misses were: HISS 0.36 eV (17%), r²SCAN 0.39 eV (18%). At the Si and Ge of a channel, its barriers counted from H₂ in the gas were on average 0.33 eV too low (21%), and its energies to free an H atom 0.48 eV too high (18%). Some of the measured barriers count from H₂ dissolved in the oxide, which could move that first error by 0.1 eV (6%) either way. Those are all in Si, SiGe, SiC or SiO₂, and no other material's, passivant's or step's energy was checked. For SiO₂ on Si₃N₄, the HSE06 barrier for holes from amorphous Si₃N₄ into amorphous SiO₂, as a mean over its interfaces, is 0.28 eV (11%) under one laboratory's measurement. At the nitride's K centre (a dangling bond on Si with three N behind it), HSE06 had the neutral's spin on that Si, as measured, at 6 of 6 sites, and the measured negative U at 2 of 6 sites (with no value at 1). The mean of its two levels was 1.22 eV too low (27% of the gap). This is no independent check. "}], "members": [{"member": "no added charge", "note": "It breaks N3–Si92 and Si92–H265. It forms N3–H265. In HSE06 the path passes a well of at least 0.25 eV, so it is more than one step, and only one of its tops was climbed. In r²SCAN the path passes a well of at least 0.31 eV, so it is more than one step, and only one of its tops was climbed.", "HSE06": 2.46, "HISS": 2.76, "r²SCAN": 2.34, "RPBE": 2.04}, {"member": "+1", "note": "It breaks Si92–H265. It forms N3–H265. In r²SCAN another route's start, with the reactants placed otherwise, lies 0.13 eV under this one's, so the barrier from there is that much higher.", "HSE06": 1.7, "HISS": 1.46, "r²SCAN": 2.18}], "agreement": {"margin": 0.05, "all methods": {"on_each_member's_sign": {"agree": 2, "disagree": 0}, "on_each_pair's_order": {"agree": 1, "disagree": 0}}, "HISS against HSE06": {"on_each_member's_sign": {"agree": 2, "disagree": 0}, "on_each_pair's_order": {"agree": 1, "disagree": 0}, "mean_difference": 0.03, "mean_absolute_difference_as_percent_of_the_mean_size": 13.0, "mean_absolute_difference_in_changes_between_members_as_percent_of_their_mean_size": 71.1}, "r²SCAN against HSE06": {"on_each_member's_sign": {"agree": 2, "disagree": 0}, "on_each_pair's_order": {"agree": 1, "disagree": 0}, "mean_difference": 0.18, "mean_absolute_difference_as_percent_of_the_mean_size": 14.4, "mean_absolute_difference_in_changes_between_members_as_percent_of_their_mean_size": 78.9}}}]}